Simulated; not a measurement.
{"formula": "Sr2Cu2Cl7", "space_group": "C2/m", "property": "effective masses", "method": {"name": "r²SCAN+rVV10 without spin–orbit coupling or phonons, as the bare bands' conductivity masses, averaged over each edge's carriers at 300 K", "program": "The DFT code and BoltzTraP2 26.3.1", "known_error": "We have no test on magnets or on bands as narrow as its holes', whose masses depend strongly on the functional, and whose real carriers often hop as small polarons."}, "notes": ["A carrier's mass is the harmonic mean over directions.", "The distance to the next band is the least at one k-point, among the states within 0.1 eV of the edge.", "A density-of-states mass is that of one band with both spins which would hold as many carriers.", "The moments are held in their order, which a real crystal may have lost at 300 K. Another order, even of nearly the same energy, can halve or double a heavy mass.", "Coordinates of k are in the reciprocal axes of the conventional cell.", "The remaining notes are on the crystal's structure and ground state.", "r²SCAN binds monovalent Cu in halides too weakly against divalent Cu and the metal, by 0.3 to 0.5 eV for each Cu atom in our tests against measurement. So it makes the real CuCl, CuBr and CuI unstable, and halides with less Cu too stable.", "Without a U, the gap in r²SCAN+rVV10 of a compound with moments on an open d shell can be several times too narrow.", "r²SCAN+rVV10 can choose the wrong magnetic order, or give one to a crystal that really has none."], "caution": "Some of these results are doubtful; see the notes after them.", "values": {"electron_mass_mₑ": 3.0, "electron_masses_by_direction_mₑ": {"at 13° from a": 1.2, "at 13° from the normal to the ab plane": 7.5, "along b": 13}, "electron_density_of_states_mass_mₑ": 2.6, "effective_density_of_conduction_states_at_300_K_per_cm3": 1e+20, "conduction_bottom_at": "zone-boundary point k = (0, 0, 0.5)", "distance_to_the_next_conduction_band_of_its_spin_eV": 3.67, "distance_to_the_conduction_bottom_of_the_other_spin_eV": 3.43, "hole_mass_mₑ": 3.1, "hole_masses_by_direction_mₑ": {"at 24° from the normal to the ab plane": 1.4, "along b": 7.2, "at 9° from [10−1]": 7.7}, "hole_density_of_states_mass_mₑ": 2.4, "effective_density_of_valence_states_at_300_K_per_cm3": 9.6e+19, "valence_top_at": "Γ", "distance_to_the_next_valence_band_of_its_spin_eV": 0.07, "distance_to_the_valence_top_of_the_other_spin_eV": 0.22}, "structure": {"cell": {"a": 8.964, "b": 11.209, "c": 6.339, "beta": 98.04}, "sites": [["Sr", "4g", 0, 0.2951, 0], ["Cu", "4i", 0.2382, 0, 0.4266], ["Cl", "2c", 0, 0, 0.5], ["Cl", "4i", 0.3935, 0, 0.7447], ["Cl", "8j", 0.2513, 0.1746, 0.2447]], "relaxed_in": "r²SCAN+rVV10", "starting_structure": "a calculated one from the Alexandria database"}, "ground_state": {"method": "r²SCAN+rVV10", "program": "dft", "energy_above_hull_meV_per_atom": 105, "magnetic_order": "ferromagnetic", "kind_of_order_is_decided_in_this_method": false}, "notes_on_the_results": {"notes": ["HSE06 puts the valence top at zone-boundary point k = (0, 0, 0.5), so the holes' masses may differ from these.", "The gap of these bands, 0.32 eV, is well under HSE06's, 1.13, but HSE06 can overstate the gaps of such compounds, so either may be the nearer.", "The remaining notes are on the crystal's structure and ground state.", "The magnetic order is undecided, since the lowest states are too close to rank with confidence.", "The gap depends on the order: in r²SCAN+rVV10 and on the same k-points, another state, with opposed spins and no net moment, has a gap that is 0.15 eV wider."]}, "run_times": {"this_property": ["r²SCAN+rVV10 single point with band energies, 5 runs (11 atoms, 160 k-points, spin-polarised): from 22 s (bands at 60 k-points) to 47 s (bands at 320 k-points) on 16 vCPUs (Intel Xeon), summing to 2.9 min.", "BoltzTraP2, band interpolation and Boltzmann transport (11 atoms, 8 bands, 576 irreducible k-points): 9 s on 4 vCPUs (AMD EPYC).", "Together these used 46 vCPU-minutes."]}}